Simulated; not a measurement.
{"formula": "AgGa6Sn", "space_group": "P-1", "property": "electric field gradients and quadrupole couplings", "method": {"name": "r²SCAN", "program": "dft", "known_error": "In our tests on 74 crystals, 83 quadrupole couplings of various elements lay typically 10% from the measured ones, and within 25% four times in five, though small ones can be far off."}, "notes": ["The gradients are for atoms at rest. Vzz is the tensor's principal value of largest size. A coupling is the size of eQVzz/h, for the isotope's tabulated quadrupole moment Q (Stone, IAEA, INDC(NDS)-0833, 2021). A site's number counts its element's sites in the structure's order.", "Spin–orbit coupling is left out, which can move the gradients at and beside Sn. In our tests it moved some heavy elements' by next to nothing, and Bi's in Bi₂Se₃ by over half.", "The remaining notes are on the crystal's structure and ground state.", "r²SCAN puts grey tin, the reference for Sn, about 0.1 eV per atom too far below white tin, the metal (against the real difference in Mehl et al., arXiv:2010.07168). So a metal's formation energy can be about 0.1 eV too high for each Sn atom, as our fit to measured intermetallics also finds, with a wide scatter. That changes its energy above the hull only where elemental Sn is a competing phase."], "caution": "Some of these results are doubtful; see the notes after them.", "values": {"sites": {"Ag": {"Vzz_1e21_V_per_m2": -5.4, "asymmetry": 0.17}, "Ga1": {"Vzz_1e21_V_per_m2": -6.25, "asymmetry": 0.53, "Vzz_axis": "at 41° to its shortest bond (to Ag)", "isotope": "69Ga", "quadrupole_coupling_size_MHz": 25.8, "highest_NQR_line_MHz": 13.5}, "Ga2": {"Vzz_1e21_V_per_m2": -6.05, "asymmetry": 0.2, "Vzz_axis": "at 48° to its shortest bond (to Ga)", "isotope": "69Ga", "quadrupole_coupling_size_MHz": 25.0, "highest_NQR_line_MHz": 12.6}, "Ga3": {"Vzz_1e21_V_per_m2": -5.67, "asymmetry": 0.46, "Vzz_axis": "at 37° to its shortest bond (to Ag)", "isotope": "69Ga", "quadrupole_coupling_size_MHz": 23.4, "highest_NQR_line_MHz": 12.1}, "Sn": {"Vzz_1e21_V_per_m2": -12.8, "asymmetry": 0.19}}}, "structure": {"cell": {"a": 4.444, "b": 5.49, "c": 6.824, "alpha": 91.43, "beta": 90.91, "gamma": 69.9}, "sites": [["Ag", "1a", 0, 0, 0], ["Ga", "2i", 0.2424, 0.8949, 0.6398], ["Ga", "2i", 0.2794, 0.3716, 0.0996], ["Ga", "2i", 0.4461, 0.773, 0.2635], ["Sn", "1g", 0, 0.5, 0.5]], "relaxed_in": "r²SCAN", "starting_structure": "a calculated one from the Alexandria database"}, "ground_state": {"method": "r²SCAN", "program": "dft", "energy_above_hull_meV_per_atom": 133, "magnetic_order": "none"}, "notes_on_the_results": {"notes": ["By Löwdin's projections, Ga1's p orbital along the axis of Vzz holds 0.74 electrons, and the two across it 0.59 each on average; Ga2's p orbital along the axis of Vzz holds 0.72 electrons, and the two across it 0.59 each on average; Ga3's p orbital along the axis of Vzz holds 0.74 electrons, and the two across it 0.61 each on average. These counts move charge from anions to cations, so they compare only between sites with like neighbours, and to about 0.03 electron. In our tests an imbalance of under 0.2 electron followed the gradient poorly.", "At Ag and Sn, a coarser mesh of k-points may change the gradient by up to a quarter, or by 0.04 × 10²¹ V/m² where it is small."]}, "run_times": {"this_property": ["r²SCAN single point with electric field gradients, 2 runs (8 atoms): 32 s (1,200 k-points) and 55 s (2,640 k-points) on 16 vCPUs.", "r²SCAN single point (8 atoms, 576 k-points): 22 s on 16 vCPUs (AMD EPYC).", "Together these used 29 vCPU-minutes."]}}